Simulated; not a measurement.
{"formula": "Zr4Co3In16", "space_group": "P4/mmm", "property": "electric field gradients and quadrupole couplings", "method": {"name": "r²SCAN", "program": "dft", "known_error": "In our tests on 74 crystals, 83 quadrupole couplings of various elements lay typically 10% from the measured ones, and within 25% four times in five, though small ones can be far off."}, "notes": ["The gradients are for atoms at rest. Vzz is the tensor's principal value of largest size. A coupling is the size of eQVzz/h, for the isotope's tabulated quadrupole moment Q (Stone, IAEA, INDC(NDS)-0833, 2021). A site's number counts its element's sites in the structure's order.", "Spin–orbit coupling is left out, which can move the gradients at and beside In. In our tests it moved some heavy elements' by next to nothing, and Bi's in Bi₂Se₃ by over half.", "The remaining notes are on the crystal's structure and ground state.", "r²SCAN puts the magnetic metals Cr, Fe and Co too low in energy beside many of their compounds, so one that has been made can seem unstable, most of all where that element is among its competing phases."], "caution": "Some of these results are doubtful; see the notes after them.", "values": {"sites": {"Zr": {"Vzz_1e21_V_per_m2": 2.29, "asymmetry": 0.16, "isotope": "91Zr", "quadrupole_coupling_size_MHz": 9.75, "highest_NQR_line_MHz": 2.91}, "Co1": {"Vzz_1e21_V_per_m2": 1.03, "asymmetry": 0.0, "isotope": "59Co", "quadrupole_coupling_size_MHz": 10.4, "highest_NQR_line_MHz": 2.24}, "Co2": {"Vzz_1e21_V_per_m2": 0.92, "asymmetry": 0.12, "isotope": "59Co", "quadrupole_coupling_size_MHz": 9.38, "highest_NQR_line_MHz": 2.01}, "In1": {"Vzz_1e21_V_per_m2": -2.5, "asymmetry": 0.0, "Vzz_axis": "along c (towards a neighbouring Co)", "isotope": "115In", "quadrupole_coupling_size_MHz": 46.7, "highest_NQR_line_MHz": 7.78}, "In2": {"Vzz_1e21_V_per_m2": 9.84, "asymmetry": 0.0, "Vzz_axis": "along c", "isotope": "115In", "quadrupole_coupling_size_MHz": 184, "highest_NQR_line_MHz": 30.6}, "In3": {"Vzz_1e21_V_per_m2": 3.68, "asymmetry": 0.78, "Vzz_axis": "along c", "isotope": "115In", "quadrupole_coupling_size_MHz": 68.7, "highest_NQR_line_MHz": 10.9}, "In4": {"Vzz_1e21_V_per_m2": 18.8, "asymmetry": 0.42, "Vzz_axis": "at right angles to c", "isotope": "115In", "quadrupole_coupling_size_MHz": 351, "highest_NQR_line_MHz": 57.6}}}, "structure": {"cell": {"a": 6.386, "c": 11.832}, "sites": [["Zr", "4i", 0, 0.5, 0.1963], ["Co", "1a", 0, 0, 0], ["Co", "2e", 0, 0.5, 0.5], ["In", "2g", 0, 0, 0.2088], ["In", "2h", 0.5, 0.5, 0.1958], ["In", "4j", 0.2707, 0.2707, 0], ["In", "8r", 0.2516, 0.2516, 0.3791]], "relaxed_in": "r²SCAN", "starting_structure": "a guess, made by putting other elements into a known structure and scaling its cell"}, "ground_state": {"method": "r²SCAN", "program": "dft", "energy_above_hull_meV_per_atom": 124, "magnetic_order": "none"}, "notes_on_the_results": {"notes": ["By Löwdin's projections, In2's p orbital along the axis of Vzz holds 0.62 electrons, and the two across it 0.77 each on average; In3's p orbital along the axis of Vzz holds 0.72 electrons, and the two across it 0.73 each on average; In4's p orbital along the axis of Vzz holds 0.56 electrons, and the two across it 0.79 each on average. These counts move charge from anions to cations, so they compare only between sites with like neighbours, and to about 0.03 electron. In our tests such counts followed large changes of a gradient, but not always those of about 10%.", "At Zr, Co1 and Co2, a coarser mesh of k-points may change the gradient by up to a quarter, or by 0.04 × 10²¹ V/m² where it is small."]}, "run_times": {"this_property": ["r²SCAN single point with electric field gradients, 2 runs (23 atoms): 30 s (192 k-points) and 44 s (384 k-points) on 16 vCPUs (Intel Xeon).", "r²SCAN single point (23 atoms, 192 k-points): 50 s on 16 vCPUs (Intel Xeon).", "Together these used 33 vCPU-minutes."]}}